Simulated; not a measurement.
{"formula": "TiTaNi14", "space_group": "P4/mmm", "property": "relaxed structure and formation energy", "method": {"name": "r²SCAN", "program": "dft", "known_error": "On magnetic metals in our tests, it missed measured formation enthalpies by 0.08 eV per atom and volumes by 2% on average. Its competing phases and elements may have used any of our builds. Put on one zero, their energies agreed within 0.13 meV per atom in nine of ten, but about one magnetic run in fifty ended in another state."}, "notes": ["A learned potential took the relaxation's first steps, and DFT finished it. No distortion of lower symmetry was looked for, except any that an order of spins or orbitals brings, so the crystal may be unstable against one.", "The values with spin–orbit coupling rest on a further run, with no atom moved and the spins started along c. All the others leave it out.", "The hull is built from a list of measured and predicted phases of these elements, in the same method. Most of those were relaxed by a learned potential and then loosely by DFT, which in a few left the potential's cell as it was.", "In our tests the cohesive energies of 22 transition metals missed by 0.4 eV per atom on average, and a compound carries its elements' errors in proportion.", "The states at the Fermi level are averaged over about 0.1 eV.", "A label such as Ni1 counts that element's sites, in the structure's order.", "The formation energy is relative to ω-Ti (lower in r²SCAN than its usual form), bcc Ta and ferromagnetic fcc Ni.", "Our list of phases has no other structure of this formula, so none was compared.", "r²SCAN can give a metal moments that are too large, or that the real one lacks, and can choose the wrong order."], "caution": "Some of these results are doubtful; see the notes after them.", "structure": {"cell": {"a": 5.029, "c": 7.057}, "sites": [["Ti", "1a", 0, 0, 0], ["Ta", "1c", 0.5, 0.5, 0], ["Ni", "1b", 0, 0, 0.5], ["Ni", "1d", 0.5, 0.5, 0.5], ["Ni", "2e", 0, 0.5, 0.5], ["Ni", "2f", 0, 0.5, 0], ["Ni", "8r", 0.2485, 0.2485, 0.2576]], "relaxed_in": "r²SCAN", "before_relaxation": {"source": "a calculated one from the Alexandria database", "space_group": "P4/mmm", "cell": {"a": 5.083, "c": 7.124}, "sites": [["Ti", "1a", 0, 0, 0], ["Ta", "1c", 0.5, 0.5, 0], ["Ni", "1b", 0, 0, 0.5], ["Ni", "1d", 0.5, 0.5, 0.5], ["Ni", "2e", 0, 0.5, 0.5], ["Ni", "2f", 0, 0.5, 0], ["Ni", "8r", 0.2487, 0.2487, 0.2564]]}}, "values": {"formation_energy_eV_per_atom": -0.169, "energy_above_hull_meV_per_atom": 33, "cohesive_energy_eV_per_atom": 5.03, "band_gap_eV": 0.0, "states_at_fermi_level_per_eV_per_atom": 0.74, "unenhanced_sommerfeld_coefficient_mJ_per_K2_per_mol_of_atoms": 1.75, "density_g_per_cm3": 9.77, "volume_Å3_per_atom": 11.15, "magnetic_order": "ferromagnetic", "kind_of_order_is_decided_in_this_method": true, "net_moment_μB_per_formula_unit": 5.56, "formation_energy_with_spin_orbit_eV_per_atom": -0.17, "band_gap_with_spin_orbit_eV": 0.0, "states_at_fermi_level_with_spin_orbit_per_eV_per_atom": 0.76, "dimensions_of_bonding": 3, "is_polar": false, "nearest_neighbours_Å": {"Ni–Ni": 2.46, "Ta–Ni": 2.51, "Ti–Ni": 2.51}, "neighbours": {"Ti": "12 Ni (4 at 2.51 and 8 at 2.54 Å) [cuboctahedron]", "Ta": "12 Ni (4 at 2.51 and 8 at 2.55 Å) [cuboctahedron]", "Ni1, Ni2 and Ni3": "12 Ni at 2.46 to 2.51 Å [cuboctahedron]", "Ni4": "2 Ti at 2.51 Å, 2 Ta at 2.51 Å and 8 Ni at 2.54 Å [cuboctahedron]", "Ni5": "10 Ni at 2.46 to 2.54 Å, 1 Ti at 2.54 Å and 1 Ta at 2.55 Å [cuboctahedron]"}, "shortest_distances_of_other_pairs_Å": {"Ti–Ta": 3.56}, "lowest_mixture_of_other_formulas": [{"formula": "Ni", "share_of_atoms": 0.5}, {"formula": "TaNi3", "space_group": "I4/mmm", "share_of_atoms": 0.25, "formation_energy_eV_per_atom": -0.341, "structure_is_from": "the Materials Project"}, {"formula": "TiNi3", "space_group": "P6_3/mmc", "share_of_atoms": 0.25, "formation_energy_eV_per_atom": -0.465, "structure_is_from": "the Materials Project"}], "energy_above_that_mixture_meV_per_atom": 33}, "notes_on_the_results": {"notes": ["The relaxed crystal is itself among the listed phases, one from Alexandria.", "In its magnetic order, a distortion shifts atoms by up to 0.01 Å, which is averaged out in the structure that is given."]}, "run_times": {"relaxation_and_ground_state": ["The learned potential PET-OMat, first guess at the structure, which DFT may not use (16 atoms): 8 s on 4 vCPUs (Intel Xeon).", "r²SCAN single point, 10 runs (16 atoms, spin-polarised): from 52 s (64 k-points) to 5.4 min (245 k-points, light settings) on 4 vCPUs (Intel Xeon), summing to 25 min.", "r²SCAN single point, 28 runs (spin-polarised): from 57 s (16 atoms, 245 k-points, light settings) to 15 min (32 atoms, 100 k-points, light settings) on 16 vCPUs, summing to 2.4 h.", "r²SCAN single point, 5 runs (spin-polarised): from 3.4 min (16 atoms, 245 k-points, light settings) to 15 min (32 atoms, 588 k-points) on 32 vCPUs (Intel Xeon), summing to 42 min.", "r²SCAN relaxation, 4 runs (16 atoms, spin-polarised): from 21 s (216 k-points, 5 steps) to 4.7 min (1,176 k-points, 3 steps) on 16 vCPUs (Intel Xeon), summing to 6.6 min.", "r²SCAN single point (16 atoms, 245 k-points, light settings): 16 s on 4 vCPUs (Intel Xeon).", "r²SCAN single point, 22 runs (16 atoms, 245 k-points, spin-polarised, light settings): 17 s to 3.6 min each on 16 vCPUs (Intel Xeon), summing to 19 min.", "r²SCAN single point, with its SCF unconverged, 7 runs (16 atoms, 245 k-points, spin-polarised, light settings): 5.5 to 13 min each on 4 vCPUs (Intel Xeon), summing to 67 min.", "r²SCAN single point with band energies (16 atoms, 1,176 k-points, bands at 230 k-points, spin-polarised): 1.8 min on 16 vCPUs (Intel Xeon).", "r²SCAN single point with density of states (16 atoms, 96 k-points, 768-point k-mesh for the density of states, spin-polarised): 48 s on 16 vCPUs (Intel Xeon).", "r²SCAN+SOC single point with density of states (16 atoms, 96 k-points, 768-point k-mesh for the density of states): 2.5 min on 16 vCPUs (Intel Xeon).", "Together these used 76 vCPU-hours."]}}